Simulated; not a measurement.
{"formula": "CuSO4", "space_group": "Pnma", "property": "relaxed structure and ground state", "method": {"name": "r²SCAN+rVV10", "program": "dft", "in_general": "The crystal is relaxed with density functional theory in a plane-wave PAW code, using r²SCAN+rVV10, with spin. That is r²SCAN, a meta-GGA functional, with the nonlocal rVV10 term for dispersion forces. DFT starts from a learned potential's guess (PET-MAD or PET-OMat) where that lies near the starting structure, and from the starting structure too where the guess goes far. A few collinear magnetic orders are tried wherever a moment survives, and the relaxation keeps the starting symmetry unless such an order lowers it. All this is at 0 K, for perfectly ordered crystals, without zero-point energy, spin–orbit coupling or a Hubbard U."}, "structure": {"cell": {"a": 8.38, "b": 6.604, "c": 4.823}, "sites": [["Cu", "4a", 0, 0, 0], ["S", "4c", 0.1836, 0.25, 0.4522], ["O", "4c", 0.1338, 0.25, 0.7411], ["O", "4c", 0.3658, 0.25, 0.4312], ["O", "8d", 0.1314, 0.0632, 0.3126]], "relaxed_in": "r²SCAN+rVV10", "starting_structure": "a measured one from the Crystallography Open Database", "before_relaxation": {"space_group": "Pnma", "cell": {"a": 8.409, "b": 6.709, "c": 4.833}, "sites": [["Cu", "4a", 0, 0, 0], ["S", "4c", 0.1836, 0.25, 0.4498], ["O", "4c", 0.1293, 0.25, 0.7353], ["O", "4c", 0.3646, 0.25, 0.4385], ["O", "8d", 0.1328, 0.0674, 0.3083]]}}, "values": {"volume_Å3_per_atom": 11.12, "density_g_per_cm3": 3.97, "formation_energy_eV_per_atom": -1.265, "cohesive_energy_eV_per_atom": 4.37, "band_gap_eV": 1.12, "least_direct_gap_eV": 1.27, "magnetic_order": "antiferromagnetic", "net_spin_moment_μB_per_formula_unit": 0.0, "largest_atomic_spin_moment_μB": 0.71}, "measured": ["Measured at an unlisted temperature: a = 8.409 Å, b = 6.709 Å and c = 4.833 Å (Wildner and Giester, Mineralogy and Petrology, 1988; COD 9009830). The relaxed volume is 2.1% smaller. In the measured cell, the relaxed fractional coordinates put every atom within 0.05 Å of its measured place."], "notes_on_the_results": {"notes": ["Relaxed CuSO₄: space group Pnma, 24 atoms in the primitive cell, 11.12 Å³ per atom, 3.97 g/cm³", "Neighbours: Cu has 6 O (2 at 1.91, 2 at 2.03 and 2 at 2.35 Å) [CuO₆ octahedron, uneven bonds, angles 77 to 103°]. S has 4 O (1 at 1.45, 2 at 1.47 and 1 at 1.53 Å). O1 has 1 S at 1.45 Å and 2 Cu at 2.35 Å. O2 has 1 S at 1.53 Å and 2 Cu at 2.03 Å. O3 has 1 S at 1.47 Å and 1 Cu at 1.91 Å (S–O–Cu 136°). The shortest Cu–Cu distance is 3.30 Å.", "Formation energy: −1.265 eV per atom, from fcc Cu (space group Fm-3m), orthorhombic S₈ (space group Fddd) and O₂ molecules.", "Cohesive energy: 4.37 eV per atom, from free atoms. The elements' own are Cu 4.13, S 3.08, O 2.85. The calculated values leave out spin–orbit coupling, which hardly changes the cohesive energy of this crystal, though the value then rounds to 4.36. That estimate has only the changes in the elements' own cohesive energies.", "Magnetism: antiferromagnetic, with no net moment. Spins are opposed in all of the Cu–Cu pairs at 3.30 Å. The spins form alternating (010) layers, 3.3 Å apart. The moments within atomic spheres, whose radii are about 0.4 of each atom's shortest bond and so grow with it, are Cu ±0.71, O3 ±0.03 μB.", "This is the lowest state found from 16 collinear starts. On the structure relaxed from parallel spins, rougher runs with fewer k-points give the states these energies in meV per Cu, by the share of Cu–Cu pairs that are opposed: this order (all at 3.29 Å, none at 4.81 Å and none at 4.84 Å), −11.6; all at 3.29 Å, all at 4.81 Å and half at 4.84 Å, −10.9; half at 3.29 Å, all at 4.81 Å and half at 4.84 Å, −9.5; all at 3.29 Å, none at 4.81 Å and half at 4.84 Å, −8.4; parallel, 0. With each relaxed and with the full k-points, this state lies 12.4 meV per Cu below parallel spins. The list leaves out further states, from −7.6 up.", "Band gap (r²SCAN+rVV10): 1.12 eV, indirect, from a point near k = (0.04, 0.03, 0.43) to the zone-boundary point k = (0, 0.5, 0). The least direct gap is 1.27 eV, at a point near k = (0.17, 0.2, 0). Here k is in the reciprocal axes of the conventional cell."]}, "run_times": {"this_calculation": ["r²SCAN+rVV10 single point, 2 runs (24 atoms): 13 s (54 k-points, light settings) and 46 s (36 k-points, spin-polarised) on 4 vCPUs (AMD EPYC).", "r²SCAN+rVV10 single point, 22 runs (spin-polarised): from 8 s (24 atoms, 54 k-points, light settings) to 49 s (48 atoms, 30 k-points, light settings) on 16 vCPUs, summing to 8.4 min.", "r²SCAN+rVV10 relaxation, 2 runs (24 atoms, spin-polarised): 2.0 min (72 k-points, 8 steps) and 2.3 min (36 k-points, 7 steps) on 16 vCPUs (Intel Xeon).", "r²SCAN+rVV10 single point with band energies, 2 runs (24 atoms, 144 k-points, spin-polarised): 26 s (bands at 50 k-points) and 30 s (bands at 96 k-points) on 16 vCPUs (AMD EPYC).", "Together these used 3.7 vCPU-hours."]}}